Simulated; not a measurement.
{"formula": "Cu2ZnSnSeS3", "space_group": "P1", "property": "surface energy and band edges", "of": {"face": "(1 0 0)", "terminations": ["S, with Zn at 0.67 Å beneath it as cut", "Cu, with S at 0.45 Å beneath it as cut"]}, "method": {"name": "r²SCAN on a slab", "program": "dft"}, "notes": ["The cut breaks 6.0 Cu–S (2.29 to 2.30 Å), 3.0 Cu–Se (2.44 Å) and 3.0 Zn–S (2.34 Å) bonds per nm², for the two new faces together.", "The slab's two sides differ, so its energy and stress are their means, and any pair of numbers is in the order of the terminations.", "The slab is bare and stoichiometric. A learned potential (PET-OMat) chose its cut.", "The values leave out spin–orbit coupling.", "The remaining notes are on the crystal's structure and ground state.", "r²SCAN puts Cu's and Ag's filled d levels too high, so such a compound's gap is typically 0.6 to 1.1 eV too narrow, and can close."], "caution": "Some of these results are doubtful; see the notes after them.", "values": {"mean_surface_energy_J_per_m2": null, "ionisation_energy_eV": null, "electron_affinity_eV": null}, "structure": {"cell": {"a": 5.484, "b": 5.479, "c": 6.722, "alpha": 114.16, "beta": 114.22, "gamma": 89.84}, "sites": [["Cu", "1a", 0, 0, 0], ["Cu", "1a", 0.2061, 0.736, 0.4715], ["Zn", "1a", 0.4732, 0.5179, 0.9916], ["Sn", "1a", 0.7311, 0.2601, 0.4845], ["Se", "1a", 0.5979, 0.1151, 0.7468], ["S", "1a", 0.1143, 0.6496, 0.7428], ["S", "1a", 0.3364, 0.3847, 0.2277], ["S", "1a", 0.8604, 0.8702, 0.2272]], "relaxed_in": "r²SCAN", "starting_structure": "a calculated one from the Materials Project", "slab": {"atoms": 40, "thickness_A": 24.5, "surface_cell": {"a": 5.48, "b": 6.71, "gamma": 66.0}}}, "ground_state": {"method": "r²SCAN", "program": "dft", "energy_above_hull_meV_per_atom": 13, "magnetic_order": "none"}, "notes_on_the_results": {"notes": ["As cut, the slab seems to have an electric field inside, from a polar cut or from charge that passes between its sides, and it wasn't relaxed. Another termination of this face needn't have one. Such a field tilts a slab's levels, and makes its energy depend on its thickness. So its figures are unreliable, and none is given as a value."], "on_the_method": {"known_error": "None applies, since it gives no value."}}, "run_times": {"this_property": ["The learned potential PET-OMat, first guess at the structure, which DFT may not use (8 atoms): 6 s on 4 vCPUs (AMD EPYC).", "The learned potential PET-OMat, screening and relaxations of candidate slabs, 6 runs (at most 128 atoms): from 36 s (1 face) to 2.7 min (14 faces) on 16 vCPUs, summing to 7.8 min.", "r²SCAN single point, 40 runs: from 20 s (16 atoms, 105 k-points) to 12 min (80 atoms, 54 k-points, cell with vacuum) on 16 vCPUs (AMD EPYC), summing to 98 min.", "r²SCAN single point, 8 runs: from 34 s (8 atoms, 210 k-points) to 42 s (24 atoms, 9 k-points, cell with vacuum) on 4 vCPUs (AMD EPYC), summing to 5.1 min.", "r²SCAN relaxation in a fixed cell, 6 runs (cell with vacuum): from 55 s (24 atoms, 16 k-points, 5 steps) to 2.1 min (40 atoms, 36 k-points, 5 steps) on 16 vCPUs (AMD EPYC), summing to 8.3 min.", "HSE06 single point with band energies (8 atoms, 100 k-points, bands at 2 k-points): 38 s on 16 vCPUs (AMD EPYC).", "r²SCAN single point with band energies, 2 runs (8 atoms, bands at 1 k-point): 22 s (100 k-points) and 32 s (160 k-points) on 4 vCPUs (AMD EPYC).", "HSE06 single point, 2 runs (24 atoms, 9 k-points, cell with vacuum): 9.5 to 9.9 min each on 16 vCPUs (AMD EPYC).", "Together these used 36 vCPU-hours.", "These runs were for 11 cuts of its faces together."]}}